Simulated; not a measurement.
{"material": "amorphous SiO₂/largely crystalline HfO₂ with an oxide layer of 75% Ra and 25% Y", "family": "dipole layers between amorphous silica and largely crystalline hafnia", "design": {"dopant": "Ra", "codopant": "Y", "share": 25}, "added_cations_1e14_per_cm2": {"Ra": 5.44, "Y": 1.81}, "method": "Learned potentials made this structure. NEP89 quenched the two films, and PET-MAD relaxed them, and then, with every mass set to 25 u, melted the middle of the stack at 5000 K, held it at 3200 K for 4.5 ps, cooled it to 1400 K in 9 ps and then to 100 K, and relaxed it. r²SCAN at 500 eV (PAW, Γ point, dipole correction) then relaxed it for up to 12 steps, towards 0.12 eV/Å. Atoms tagged 0 stayed where the potentials put them, and those tagged 2 moved as one body. The undoped stacks' and crystalline oxides' values were calculated beforehand in the DFT code, with the same PAW files. A threshold shift is the vacuum step of a blank, which is the same stack with a layer of HfO₂, less this stack's.", "check_against_measurements": "This method missed its check: for six elements, differences between mean shifts were 0.32 V off, where 0.25 was allowed and predicting no change gives 0.44. That supports a large change's direction, and not its size. The other quantities are unchecked. No measured shift was compared for Ra. Measured with Y alone, in other stacks: −0.14 V for 0.1 nm of its oxide, and −0.22 V for 0.7 nm (Zheng et al., IEEE Transactions on Electron Devices, 2022).", "limits": "There is no silicon channel, gate metal or fixed charge, and the layer was put at the interface by hand. The potentials have no explicit long-range electrostatics. PET-MAD's energies favour large dipoles more than r²SCAN's do, so it probably exaggerates differences between layers. The slab's free faces can set its gap. The melt's height is fixed by an assumed volume for each oxide, which the added thickness mostly repeats.", "note": "This is one small glass. Its step scatters from glass to glass by 0.6 to 1.2 V, depending on the layer, so only the mean of many is a prediction. A state's shares are as the DFT code divides it among the atoms, and another division would give other shares.", "zero_of_the_shifts": "The blank only adds HfO₂ to HfO₂, which should shift nothing, yet its vacuum step lies 0.26 ± 0.05 V from that of the stack with no layer, for an unknown cause. So the zero of these shifts is unsure by about that much, and those from the blank were mostly more negative than the measured ones.", "threshold_shift_of_all_cells_V": {"mean": -0.952, "standard_error": 0.089, "cells": 128, "mean_from_the_stack_with_no_layer": -0.687}, "r2SCAN": {"vacuum_step_hafnia_less_silica_eV": 1.562, "slab_gap_eV": 2.476, "highest_filled_state_shares": {"Si": 0.0, "O": 0.95, "Hf": 0.05, "Ra": 0.0, "Y": 0.0}, "lowest_empty_state_shares": {"Si": 0.32, "O": 0.65, "Hf": 0.0, "Ra": 0.0, "Y": 0.02}, "threshold_shift_V": -3.346, "largest_force_left_eV_per_angstrom": 0.111, "dopants": {"Ra": {"effective_coordination_number": 5.54, "oxygen_bond_angstrom": 2.772, "share_of_its_oxygens_on_Si": 0.35, "share_of_its_oxygens_on_Hf": 0.77}, "Y": {"effective_coordination_number": 3.66, "oxygen_bond_angstrom": 2.146, "share_of_its_oxygens_on_Si": 0.75, "share_of_its_oxygens_on_Hf": 0.38}}, "Si_O_Si_bridges": 42, "oxygens_on_one_Si": 12, "O_O_bonds": 0}, "structure_from_the_learned_potentials": {"cell_angstrom": [10.5, 10.5, 30.0], "elements": "Si Si Si O O Si O Si O O O O O Si O Si O Si O O O Si O O Si O O O O O Si Si Si O Si Si O Si O O O O Si O Si O O O O O Si Si O O O Si Si O O O Si O O Si O O O O O O O O O O Hf O Hf Hf Hf O O Hf O O O O O O Hf Hf O Hf Hf O O Hf Hf O O Hf Hf Hf O O O Hf O Hf O Hf Hf O O O O O Hf O O Hf O O O O O O O O O O Hf O O O O O Hf O O Hf O O O Hf O O Ra Ra O Y Ra O Ra Ra Y O O O O Ra O", "tags": "01111111100001010101110111110010001100111110011111000000000100001001011121112222112112211221212212122121211122121112112211112121121122212122222111111111111111111", "positions_angstrom": [[6.223, 4.49, 6.576], [6.366, 4.456, 9.631], [8.424, 2.572, 10.572], [7.007, 9.284, 15.442], [9.365, 10.421, 16.292], [1.52, 5.845, 10.524], [1.15, 4.896, 9.206], [2.081, 0.377, 11.974], [1.058, 0.799, 13.099], [4.187, 0.811, 5.925], [7.568, 8.087, 6.027], [6.368, 3.982, 8.104], [7.666, 4.291, 5.828], [4.888, 7.581, 17.633], [9.73, 7.758, 7.508], [4.685, 1.43, 12.087], [4.166, 2.169, 8.119], [7.676, 0.94, 13.065], [9.373, 4.705, 7.762], [8.546, 1.898, 12.052], [2.974, 6.503, 10.193], [7.771, 0.087, 15.916], [4.89, 8.663, 6.38], [1.996, 9.32, 11.409], [8.372, 9.319, 11.409], [9.688, 3.505, 10.173], [7.858, 7.851, 11.006], [8.184, 9.88, 12.923], [3.679, 10.112, 8.219], [10.27, 10.38, 7.236], [7.514, 0.21, 9.209], [9.988, 9.17, 8.249], [6.169, 7.696, 6.836], [6.127, 0.39, 8.4], [6.768, 7.298, 9.933], [4.332, 6.174, 11.033], [9.416, 6.224, 5.478], [9.2, 7.764, 5.973], [4.077, 2.891, 12.214], [0.597, 3.07, 16.033], [2.601, 7.191, 14.744], [9.95, 9.436, 11.074], [0.813, 8.72, 10.507], [8.571, 9.499, 8.926], [10.389, 3.931, 8.775], [5.358, 7.393, 10.713], [8.368, 1.573, 9.29], [7.002, 3.347, 10.609], [3.591, 3.67, 16.825], [8.067, 1.274, 14.613], [9.216, 4.729, 6.132], [3.746, 9.859, 6.598], [6.428, 7.874, 8.459], [5.076, 3.48, 5.97], [2.205, 9.547, 6.058], [0.645, 10.102, 5.902], [0.906, 2.618, 6.233], [0.977, 9.071, 8.87], [0.717, 1.18, 5.43], [4.846, 4.796, 10.163], [3.995, 2.358, 6.499], [5.842, 6.102, 6.537], [2.51, 2.918, 6.107], [4.596, 0.791, 8.882], [4.726, 1.189, 10.431], [0.59, 2.769, 7.853], [10.373, 3.712, 5.556], [0.549, 7.119, 10.726], [10.183, 8.895, 5.207], [5.993, 8.276, 18.577], [7.203, 10.293, 10.744], [7.26, 5.776, 9.763], [9.8, 4.631, 22.971], [4.047, 0.77, 20.958], [2.228, 7.41, 16.613], [7.702, 8.385, 20.74], [1.051, 0.496, 23.264], [6.3, 8.404, 24.361], [2.796, 3.158, 24.363], [6.3, 9.878, 22.971], [3.57, 6.949, 18.478], [9.907, 4.872, 20.446], [6.299, 1.906, 22.778], [10.278, 4.474, 18.518], [4.114, 8.559, 16.596], [4.548, 1.861, 24.736], [1.05, 1.866, 24.736], [4.566, 5.938, 21.226], [6.562, 4.087, 20.548], [9.799, 3.16, 24.363], [2.801, 9.881, 22.977], [9.742, 8.378, 20.79], [6.296, 3.156, 24.362], [1.422, 8.23, 20.684], [1.05, 7.114, 24.736], [9.803, 8.409, 24.365], [9.946, 1.646, 20.519], [2.8, 1.908, 22.778], [4.277, 5.994, 12.586], [4.549, 0.494, 23.262], [4.547, 5.743, 23.256], [0.568, 10.248, 17.794], [6.303, 7.154, 22.774], [1.718, 5.547, 16.847], [8.045, 1.861, 24.734], [2.715, 9.798, 20.546], [0.557, 8.342, 16.975], [2.884, 2.732, 20.695], [8.05, 7.111, 24.73], [1.049, 5.748, 23.26], [6.027, 7.35, 20.606], [1.046, 4.308, 24.789], [1.113, 5.717, 21.211], [2.537, 2.214, 18.817], [6.01, 3.354, 18.575], [4.548, 4.302, 24.784], [1.493, 3.735, 17.73], [2.392, 9.934, 18.623], [9.806, 1.91, 22.779], [2.8, 8.407, 24.363], [4.755, 3.336, 20.86], [8.383, 0.554, 21.172], [9.705, 6.772, 19.713], [5.354, 6.195, 16.878], [8.048, 4.304, 24.785], [2.87, 4.694, 19.436], [9.802, 9.881, 22.976], [7.989, 5.482, 21.22], [1.631, 0.388, 16.18], [6.299, 4.628, 22.971], [2.781, 6.622, 20.527], [10.245, 1.527, 18.528], [4.551, 7.109, 24.73], [2.798, 7.158, 22.776], [9.81, 7.16, 22.777], [3.635, 0.313, 12.645], [8.048, 5.743, 23.258], [0.744, 3.209, 20.791], [2.796, 4.63, 22.974], [8.049, 0.493, 23.263], [4.552, 9.551, 24.788], [8.048, 9.553, 24.788], [1.052, 9.556, 24.793], [4.568, 4.72, 18.182], [2.024, 1.387, 10.72], [4.243, 8.418, 20.659], [4.834, 8.31, 13.932], [8.343, 3.188, 17.294], [9.719, 9.46, 19.144], [2.913, 3.227, 10.396], [4.019, 0.958, 16.941], [1.083, 0.496, 21.127], [6.43, 0.334, 19.715], [2.666, 4.624, 14.26], [0.183, 1.228, 14.956], [6.08, 1.154, 12.867], [7.012, 0.904, 17.075], [6.229, 5.717, 19.366], [8.422, 3.177, 20.169], [8.599, 7.567, 17.492], [1.737, 4.699, 11.624]]}, "structure_after_r2SCAN": {"cell_angstrom": [10.5, 10.5, 30.0], "elements": "Si Si Si O O Si O Si O O O O O Si O Si O Si O O O Si O O Si O O O O O Si Si Si O Si Si O Si O O O O Si O Si O O O O O Si Si O O O Si Si O O O Si O O Si O O O O O O O O O O Hf O Hf Hf Hf O O Hf O O O O O O Hf Hf O Hf Hf O O Hf Hf O O Hf Hf Hf O O O Hf O Hf O Hf Hf O O O O O Hf O O Hf O O O O O O O O O O Hf O O O O O Hf O O Hf O O O Hf O O Ra Ra O Y Ra O Ra Ra Y O O O O Ra O", "tags": "01111111100001010101110111110010001100111110011111000000000100001001011121112222112112211221212212122121211122121112112211112121121122212122222111111111111111111", "positions_angstrom": [[6.223, 4.49, 6.576], [6.342, 4.427, 9.651], [8.428, 2.532, 10.579], [7.151, 9.222, 15.492], [9.33, 10.619, 16.424], [1.479, 5.811, 10.569], [1.126, 4.893, 9.222], [2.081, 0.262, 12.07], [1.071, 0.619, 13.221], [4.187, 0.811, 5.925], [7.568, 8.087, 6.027], [6.368, 3.982, 8.104], [7.666, 4.291, 5.828], [4.882, 7.676, 17.763], [9.73, 7.758, 7.508], [4.684, 1.309, 12.12], [4.166, 2.169, 8.119], [7.697, 0.886, 13.092], [9.373, 4.705, 7.762], [8.553, 1.839, 12.037], [2.954, 6.427, 10.279], [7.752, 0.105, 15.98], [4.89, 8.663, 6.38], [1.984, 9.243, 11.41], [8.361, 9.282, 11.408], [9.675, 3.48, 10.155], [7.862, 7.816, 10.978], [8.181, 9.826, 12.91], [3.679, 10.112, 8.219], [10.27, 10.38, 7.236], [7.504, 0.191, 9.216], [9.988, 9.17, 8.249], [6.169, 7.696, 6.836], [6.127, 0.39, 8.4], [6.741, 7.27, 9.941], [4.332, 6.139, 11.105], [9.416, 6.224, 5.478], [9.2, 7.764, 5.973], [4.074, 2.761, 12.352], [0.641, 3.172, 16.108], [2.563, 7.319, 14.926], [9.931, 9.416, 11.044], [0.798, 8.692, 10.51], [8.571, 9.499, 8.926], [10.389, 3.931, 8.775], [5.331, 7.358, 10.704], [8.361, 1.547, 9.287], [7.008, 3.313, 10.596], [3.578, 3.776, 16.905], [8.055, 1.252, 14.614], [9.216, 4.729, 6.132], [3.746, 9.859, 6.598], [6.428, 7.874, 8.459], [5.076, 3.48, 5.97], [2.205, 9.547, 6.058], [0.645, 10.102, 5.902], [0.906, 2.618, 6.233], [0.977, 9.071, 8.87], [0.717, 1.18, 5.43], [4.839, 4.746, 10.217], [3.995, 2.358, 6.499], [5.842, 6.102, 6.537], [2.51, 2.918, 6.107], [4.596, 0.791, 8.882], [4.698, 1.153, 10.438], [0.59, 2.769, 7.853], [10.373, 3.712, 5.556], [0.507, 7.094, 10.68], [10.183, 8.895, 5.207], [5.996, 8.334, 18.717], [7.186, 10.239, 10.726], [7.233, 5.752, 9.75], [9.757, 4.615, 23.093], [3.962, 0.793, 21.039], [2.187, 7.561, 16.794], [7.657, 8.394, 20.934], [1.008, 0.48, 23.386], [6.257, 8.388, 24.483], [2.753, 3.142, 24.485], [6.257, 9.862, 23.094], [3.59, 7.003, 18.599], [9.864, 4.904, 20.577], [6.256, 1.89, 22.9], [10.257, 4.508, 18.65], [4.12, 8.678, 16.749], [4.505, 1.845, 24.858], [1.007, 1.85, 24.858], [4.532, 5.959, 21.35], [6.5, 4.104, 20.647], [9.756, 3.144, 24.486], [2.758, 9.865, 23.1], [9.677, 8.456, 20.917], [6.254, 3.141, 24.485], [1.378, 8.233, 20.822], [1.007, 7.098, 24.859], [9.76, 8.393, 24.487], [9.896, 1.682, 20.655], [2.757, 1.892, 22.9], [4.284, 5.937, 12.645], [4.506, 0.478, 23.385], [4.504, 5.727, 23.379], [0.468, 10.272, 17.908], [6.26, 7.139, 22.896], [1.713, 5.682, 17.014], [8.002, 1.846, 24.857], [2.65, 9.809, 20.639], [0.451, 8.397, 17.014], [2.848, 2.745, 20.833], [8.008, 7.095, 24.852], [1.006, 5.732, 23.383], [5.985, 7.388, 20.734], [1.003, 4.292, 24.912], [1.094, 5.708, 21.33], [2.473, 2.272, 18.947], [5.932, 3.408, 18.691], [4.505, 4.286, 24.906], [1.489, 3.83, 17.867], [2.29, 9.873, 18.716], [9.763, 1.894, 22.902], [2.757, 8.391, 24.485], [4.706, 3.362, 21.03], [8.4, 0.504, 21.311], [9.658, 6.799, 19.906], [5.364, 6.324, 16.951], [8.005, 4.288, 24.908], [2.857, 4.747, 19.52], [9.759, 9.865, 23.099], [7.928, 5.466, 21.345], [1.581, 0.432, 16.309], [6.256, 4.612, 23.093], [2.743, 6.642, 20.663], [10.208, 1.547, 18.676], [4.508, 7.093, 24.852], [2.755, 7.142, 22.898], [9.767, 7.144, 22.899], [3.665, 0.16, 12.645], [8.005, 5.727, 23.381], [0.709, 3.224, 20.944], [2.753, 4.614, 23.097], [8.006, 0.477, 23.386], [4.509, 9.535, 24.91], [8.005, 9.537, 24.911], [1.009, 9.54, 24.915], [4.55, 4.82, 18.266], [1.999, 1.338, 10.854], [4.188, 8.449, 20.79], [4.878, 8.234, 14.198], [8.351, 3.098, 17.459], [9.632, 9.441, 19.22], [2.868, 3.201, 10.667], [3.976, 1.045, 17.152], [1.015, 0.475, 21.249], [6.412, 0.361, 19.876], [2.54, 4.766, 14.525], [0.221, 1.297, 15.085], [6.106, 1.059, 12.829], [6.848, 0.915, 17.026], [6.185, 5.766, 19.484], [8.367, 3.164, 20.281], [8.551, 7.468, 17.632], [1.61, 4.692, 11.7]]}, "run_times": ["melt and quench of 2 cells with the learned potential PET-MAD, 64 runs (161 atoms): 4,298 to 8,013 s each on 4 vCPUs (AMD EPYC).", "r²SCAN relaxation, 128 runs (161 atoms): 317 to 2,439 s each on 16 vCPUs (AMD EPYC, Intel Xeon).", "HSE06 single point, 4 runs (161 atoms): 705 to 939 s each on 16 vCPUs (AMD EPYC, Intel Xeon)."]}